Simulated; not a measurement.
{"formula": "NbRuRhGa", "space_group": "F-43m", "property": "Bader charges", "method": {"name": "r²SCAN, with Bader's analysis of the density", "program": "our DFT code", "known_error": "In our tests on over 100 crystals, our DFT code's and VASP's mean charges of an element differed by 0.01 e in the median, and by about 0.3 e at most, in perchlorates, where our DFT code's match a calculation with all the electrons."}, "notes": ["A Bader charge is not an oxidation state: in a salt it's usually smaller, and in an alloy it also counts how the atoms share the space.", "Our own script averages the atoms' charges, and gives any maximum of the density on a bond between two like atoms of a non-metal or metalloid to those atoms.", "Electrons between the atoms, as in an electride, count as an atom's unless the density has a maximum there."], "caution": "The crystal's structure or ground state is in some doubt; see the notes after the results.", "values": {"mean_charges_e": {"Nb": 1.36, "Ru": -0.83, "Rh": -0.86, "Ga": 0.33}, "mean_basin_volumes_Å3": {"Nb": 12.5, "Ru": 17.4, "Rh": 17.0, "Ga": 12.3}}, "structure": {"cell": {"a": 6.186}, "sites": [["Nb", "4a", 0, 0, 0], ["Ru", "4c", 0.25, 0.25, 0.25], ["Rh", "4d", 0.75, 0.75, 0.75], ["Ga", "4b", 0.5, 0.5, 0.5]], "relaxed_in": "r²SCAN", "starting_structure": "a calculated one from the Alexandria database"}, "ground_state": {"method": "r²SCAN", "program": "our DFT code", "energy_above_hull_meV_per_atom": 102, "magnetic_order": "ferromagnetic", "kind_of_order_is_decided_in_this_method": false}, "notes_on_the_results": {"notes": ["The remaining notes are on the crystal's structure and ground state.", "The magnetic order is undecided, since the lowest states are too close to rank with confidence. DFT often gives a metal weak moments that the real one lacks, so this one's may not be real.", "The ground state leaves out spin–orbit coupling, which is strong on Rh, and can change or remove the moments, and with them the order and any gap."]}, "run_times": {"this_property": ["Our DFT code, r²SCAN single point with Bader charges (4 atoms, 16×16×16 k-mesh, spin-polarised): 70 s on 4 vCPUs (Intel Xeon)."]}}